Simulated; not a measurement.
{"what": "The passage of one Zr atom through monolayer 1H-WS₂ with a vacancy of one W and three of its S neighbours (cut from the upper face).", "series": ["Metals through monolayer 1H-WS₂ with a vacancy of one W and three of its S neighbours (cut from the upper face) (the metal changes)", "Zr through openings in monolayer 1H-WS₂ (the opening changes)"], "method": "Plane-wave PAW DFT in our DFT code, with a smooth cutoff about 330 eV, Gaussian smearing of 0.01 eV, a dipole correction and a search for lower electronic states at each minimum and top. Structures, and every value that names no other method, are from r²SCAN+rVV10 on Γ alone, at its own lattice constant. The values of HSE06+rVV10, rev-vdW-DF2, RPBE are single points at those structures, and not their own minima or saddles. HSE06's rVV10 has our DFT code's own fitted damping. RPBE has no dispersion. Each value under energies includes the change that r²SCAN+rVV10 gave on a Γ-centred 3×3 k-mesh. The periodic cell is neutral, with one guest, and the sheet free-standing, with no substrate, metal film or field. Energies are static, with no zero-point or thermal terms, and with collinear spin and no spin–orbit coupling.", "search": "The learned potential PET-MAD-S 1.6 proposed the structures: it dropped the atom on up to ten spots of each face (or of one, where they're alike) and put it at 16 random places in the sheet, all within 2.4 Å of the defect's middle. The minima and tops given here were then relaxed in r²SCAN+rVV10, with every atom free and the cell fixed, the tops by a climbing elastic band. The atom was also dropped into the widest channel, and straight over the potential's best landing, in r²SCAN+rVV10 itself. The path is the lowest over all those hops, which may be joined through copies by symmetry. Hops that looked far lower than the highest weren't climbed. No path was tried on which the atom stays behind in place of one of the sheet's, so a lower route may exist.", "lab_check": "The barriers are unchecked, as we found no measured one for a metal's passage through a known opening. Against related measurements, mostly on supported sheets or bulk crystals, r²SCAN+rVV10 missed two of our marks. Taking a top under the free atom's energy plus 0.3 eV as passable, it gave 4 of 5 reported outcomes (3 of them inferred with DFT's help), but not the only one that was blocked, Au at bilayer silica. For K on graphene it gave a binding 46% (0.46 eV) stronger, and a height just over 7% lower, than those on graphite, against marks of 25% and 7%. It met our marks on 6 bond lengths in graphene's holes (1.2% off on average; 4 are EXAFS fits of N-doped carbon powders) and on adatoms' sites and magnetism (5 of 6 right, but not Co's site).", "known_errors": "The search can miss a lower path or minimum. A second one, with other random starts and twice the effort, moved 5 of 58 random cases' barriers by over 0.1 eV: one down by 0.4 eV (53%), and four up by 8 to 14%. Another learned potential led DFT to a barrier over 0.1 eV lower in 2 of 27 (by 4 to 5%), and to such a deeper minimum in 1 of 28 (by 7% of its binding). Cells about twice as large moved 10 barriers by 0.05 eV on average (1.5% of their mean, but 45% of the smallest), and their binding energies by up to 7%, though the cases that depend most on the k-mesh weren't among them. In 4 cases VASP, on the same structures, differed by up to 0.02 eV in the barrier (at most 8%) and up to 0.13 eV in the binding energy (29% of that one).", "definitions": "A minimum counts if the guest has pulled none of the sheet's atoms from its place and lies within 3.2 Å of the defect's axis, or else only where no other was found. A landing is the lowest such one that an atom dropped from that side relaxed into, which can lie within the sheet, or at which the proposed paths stopped at over 2.1 Å from the middle on that side, if the way from there has the same top. A barrier is the path's top over that landing, so it leaves out the energy to get away again afterwards. The binding energy is the free atom's and the empty sheet's, less that of the deepest minimum that counts, which needn't lie on the path. A height is over the sheet's middle plane, as that lies about the atom. The solid metal is hcp Zr.", "empty_sheet": {"cell": "W26S51", "unstrained_lattice_constant_A": 3.17, "faces_are_alike": false, "widest_straight_channel_radius_to_the_nuclei_A": 1.7, "cell_moment_muB": {"r²SCAN+rVV10": 0.0, "HSE06+rVV10": 0.0, "rev-vdW-DF2": 0.0, "RPBE": 0.0}, "highest_filled_and_lowest_empty_level_from_the_upper_vacuum_eV": {"r²SCAN+rVV10": [-5.67, -4.69], "HSE06+rVV10": [-5.92, -4.55]}, "about": "This is the lowest form that was found from starts near the plain cut. One whose atoms have hopped to other sites could be lower.", "largest_move_as_the_opening_relaxed_A": 2.45, "rebuilt": "Its lowest form that was found, which is used here, has moved one S from a height of -1.6 to 0.8 Å."}, "free_atom_moment_muB": {"r²SCAN+rVV10": 4.0, "HSE06+rVV10": 4.0, "rev-vdW-DF2": 2.0, "RPBE": 2.0}, "outcome": "From above the atom relaxes as far as it does from below, so no barrier was found on the way in. What holds it back is the depth of its minimum. From below, another drop stopped further out, at a height of -1.6 Å and 1.5 eV higher in r²SCAN+rVV10, and the hop in from there wasn't climbed. In r²SCAN+rVV10 the opening holds the atom 6.1 eV more tightly than the perfect sheet does, so getting away costs more than passing.", "energies": {"barrier_from_above_eV": {"r²SCAN+rVV10": 0.0}, "barrier_from_below_eV": {"r²SCAN+rVV10": 0.0}, "binding_energy_eV": {"r²SCAN+rVV10": 8.34, "HSE06+rVV10": 8.85, "rev-vdW-DF2": 8.61, "RPBE": 7.79}, "deepest_minimum_over_the_solid_metal_eV": {"r²SCAN+rVV10": -2.39}, "deepest_minimum_over_an_adatom_on_the_perfect_sheet_eV": {"r²SCAN+rVV10": -6.12, "HSE06+rVV10": -6.5, "rev-vdW-DF2": -6.11, "RPBE": -6.03}}, "agreement": {"binding_energy": "The 4 functionals span 1.06 eV (13% of r²SCAN+rVV10's value), and agree on the sign."}, "landing_from_above": {"height_A": -0.06, "nearest_neighbours_A": {"S": [2.46, 2.48, 2.48], "W": [3.12, 3.12, 3.16, 3.16, 3.17, 3.17]}, "guest_hirshfeld_moment_muB": 0.29, "guest_bader_charge_e": 1.61, "largest_move_of_a_sheet_atom_A": 0.94, "cell_moment_muB": {"r²SCAN+rVV10": 2.0, "HSE06+rVV10": 2.0, "rev-vdW-DF2": 2.0, "RPBE": 2.0}, "highest_filled_and_lowest_empty_level_from_the_upper_vacuum_eV": {"r²SCAN+rVV10": [-5.81, -5.57], "HSE06+rVV10": [-6.05, -5.5]}}, "structures": {"about": "Cartesian positions in Å, from r²SCAN+rVV10, of the guest and of 24 of the sheet's atoms about its way.", "cell": [[14.265, 8.236, 0.0], [-14.265, 8.236, 0.0], [0.0, 0.0, 17.0]], "empty": ["W 3.17 0.02 -0.01", "S 4.71 -0.87 1.56", "S 4.72 -0.92 -1.58", "S -2.96 1.71 1.44", "S -3.17 1.83 -1.69", "S 1.16 -0.67 0.84", "W -1.57 2.78 -0.19", "S 0.06 1.61 -1.25", "S -1.55 4.51 1.47", "W 1.62 2.80 -0.10", "S 3.09 1.85 1.53", "S 3.17 1.78 -1.62", "S 1.56 4.56 1.51", "S 1.63 4.58 -1.64", "W -1.62 -2.80 -0.10", "S -0.05 -3.60 1.53", "S 0.05 -3.64 -1.62", "W 1.57 -2.75 -0.01", "S 3.10 -3.64 1.56", "S 3.16 -3.63 -1.58", "S -3.17 -3.63 1.51", "S -4.68 -0.91 1.47", "W -3.19 -0.04 -0.19", "S -1.36 -0.86 -1.25"], "landing_from_above": ["Zr 0.00 0.00 -0.03", "W 3.12 -0.03 0.07", "S 4.73 -0.87 1.61", "S 4.67 -0.93 -1.52", "S -2.97 1.71 1.43", "S -3.19 1.84 -1.70", "S 1.53 -0.89 1.68", "W -1.55 2.75 -0.20", "S 0.04 1.83 -1.71", "S -1.54 4.49 1.45", "W 1.56 2.76 -0.13", "S 3.08 1.86 1.52", "S 3.15 1.74 -1.58", "S 1.55 4.53 1.48", "S 1.62 4.57 -1.66", "W -1.61 -2.73 -0.13", "S -0.07 -3.60 1.52", "S 0.07 -3.60 -1.58", "W 1.59 -2.68 0.07", "S 3.12 -3.66 1.61", "S 3.14 -3.58 -1.52", "S -3.15 -3.60 1.48", "S -4.66 -0.91 1.45", "W -3.15 -0.03 -0.20", "S -1.56 -0.95 -1.71"]}, "run_times": ["relaxation with r²SCAN+rVV10 in our DFT code (3 atoms): 5 s on 8 vCPUs (AMD EPYC).", "starting structures, relaxed by the learned potential PET-MAD-S 1.6 (77 atoms): 60 s on 4 vCPUs (AMD EPYC).", "r²SCAN+rVV10 relaxations in our DFT code, with searches for lower electronic states, 31 runs (77 to 78 atoms): 67 to 1,626 s each on 16 vCPUs (AMD EPYC, AMD EPYC 9755, Intel Xeon).", "a search for resting places and paths, by the learned potential PET-MAD-S 1.6 (78 atoms): 333 s on 8 vCPUs (AMD EPYC).", "single points in our DFT code, with searches for lower electronic states, by r²SCAN+rVV10, rev-vdW-DF2, RPBE, 5 runs (1 to 78 atoms): 140 to 1,112 s each on 16 vCPUs (AMD EPYC, AMD EPYC 9755, Intel Xeon).", "HSE06+rVV10 single point in our DFT code, started from r²SCAN+rVV10's, with searches for lower electronic states, 3 runs (78 atoms): 44 to 48 s each on one H100.", "HSE06+rVV10 single point in our DFT code, started from r²SCAN+rVV10's, with searches for lower electronic states, 2 runs (1 to 77 atoms): 24 to 36 s each on one H200.", "r²SCAN+rVV10 single points of the free atom in our DFT code, from 2 starts of its spin, with searches for lower electronic states (1 atoms): 160 s on 8 vCPUs (Intel Xeon).", "rev-vdW-DF2 single points of the free atom in our DFT code, from 2 starts of its spin, with searches for lower electronic states (1 atoms): 64 s on 8 vCPUs (AMD EPYC).", "RPBE single points of the free atom in our DFT code, from 2 starts of its spin, with searches for lower electronic states (1 atoms): 135 s on 8 vCPUs (Intel Xeon).", "HSE06+rVV10 single points of the free atom in our DFT code, from 2 starts of its spin, with searches for lower electronic states (1 atoms): 110 s on 8 vCPUs (AMD EPYC).", "r²SCAN+rVV10 relaxation of the solid metal in our DFT code (2 atoms): 32 s on 8 vCPUs (Intel Xeon)."]}